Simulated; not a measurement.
{"formula": "Mg2Ag3Zn4", "space_group": "C2/m", "property": "orbital make-up of the electronic states", "method": {"name": "r²SCAN, with Löwdin's projections of the states", "program": "our DFT code", "known_error": "In our tests on 61 crystals, our DFT code and VASP agreed within 0.05 eV on a centre and 1 point on a share nine times in ten, but another choice of orbitals often changes a share by 10 to 60% of itself, and typically moves a centre by 0.1 eV, or by 0.3 for an early metal's d and 0.7 for a metal's p."}, "notes": ["Our DFT code projects the states on free atoms' orbitals, made orthogonal by Löwdin's method, and our own script averages over energy, so counts and shares are approximate.", "A shell's centre is the mean energy of the middle 80% of its filled states, over all its element's atoms, and its marks are the means around their 10% and 90% points. Its count includes its share of the bonds, so a formally empty shell has one too.", "In our tests against measurement (in arXiv:1505.05245 and arXiv:2007.11150), r²SCAN put the d states of Zn and Cd 1.6 to 3.2 eV too high.", "Energies are from the Fermi level, and states are counted down to −12 eV, or −17 for Zn 3d. A shell may have gaps between its marks, so its centre is a mean and needn't be a level. Weight in a distant band can pull a mark far out, and the centre too.", "Densities of states are of both spins, and are converged to about 5%, except beside narrow peaks and in dips. Those at the Fermi level are averaged over about 0.1 eV, so beside a steep edge they take in its tail."], "caution": "Some of these results are doubtful; see the notes after them.", "structure": {"cell": {"a": 9.033, "b": 4.107, "c": 8.408, "beta": 111.53}, "sites": [["Mg", "4i", 0.3378, 0, 0.7775], ["Ag", "2a", 0, 0, 0], ["Ag", "4i", 0.3318, 0, 0.4346], ["Zn", "4i", 0.0016, 0, 0.3397], ["Zn", "4i", 0.3285, 0, 0.1101]], "relaxed_in": "r²SCAN", "starting_structure": "a calculated one from the Alexandria database"}, "values": {"filled_shells": {"Ag 4d": {"electrons_per_atom": 9.9, "centre_eV": -5.63, "lower_mark_eV": -6.7, "upper_mark_eV": -4.6}, "Zn 3d": {"electrons_per_atom": 10.0, "centre_eV": -7.87, "lower_mark_eV": -8.2, "upper_mark_eV": -7.3}}, "states_at_the_fermi_level_per_eV_per_atom": 0.26, "mean_states_per_eV_per_atom_in_ranges_from_the_fermi_level": {"−1.5 to 0 eV": 0.25, "−0.3 to 0 eV": 0.24, "0 to 0.3 eV": 0.26, "0 to 1.5 eV": 0.28}, "shares_at_the_fermi_level_percent": {"Ag 4d": 5, "Zn 3d": 1, "the rest": 94}, "states_at_the_fermi_level_per_eV_per_atom_of_its_element": {"Ag 4d": 0.037, "Zn 3d": 0.004}}, "ground_state": {"method": "r²SCAN", "program": "our DFT code", "energy_above_hull_meV_per_atom": 56, "magnetic_order": "none"}, "notes_on_the_results": {"notes": ["Within 1.5 eV of the Fermi level the density of states, per eV and atom and averaged over about 0.1 eV, is highest (0.29) at +0.80 eV. Within 1.5 eV of the Fermi level it is lowest (0.23) at −0.70 eV.", "The rest of the states lies in shells that aren't named, such as most elements' outer s, or in no orbital, as between the atoms. At the Fermi level it is so large that the named shells are a poor description. Most metals' empty p shells aren't projected on, so their neighbours' counts and shares take in part of that weight."]}, "run_times": {"this_property": ["Our DFT code, r²SCAN single point with density of states (9 atoms, 10×10×10 k-mesh, 18×18×18 k-mesh for the density of states): 69 s on 16 vCPUs (AMD EPYC)."]}}